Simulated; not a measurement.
{"formula": "ZrNiRhPd", "space_group": "Pmmm", "property": "optical response and colour of a metal", "method": {"name": "r²SCAN", "program": "dft", "known_error": "In our tests on 21 metals, its reflectance near 633 nm missed the measured one by 4 percentage points in the median, but by 19 to 28 in copper, TiN and AuAl₂, and in an earlier test by 38 in VN."}, "notes": ["The spectrum is that of independent particles, without local fields or spin–orbit coupling. The free electrons' damping isn't calculated, but taken as 0.1 eV. The transitions between bands are smeared by 0.1 eV, and their lifetimes, which would smooth peaks and dips, are left out.", "A reflectance is a flat surface's at normal incidence, and the colour is that of its mirror reflection in daylight. They and ε are means over polarisations. The film is free-standing and has that mean ε, and the sunlight is AM1.5G. The sphere is far smaller than the wavelength, and a value for a range is a mean over photon energy.", "These are the figures of the magnetic order that is given, and can change much with that order. The plasma energy and colour can be far off if the moments are false.", "The lowest plasmon is taken as the first energy at which ε₁ rises through zero with an ε₂ under 2, or under 5 if that zero is sharp. The strongest peak of energy loss can lie far higher. Over 8 eV ε₁ often grazes zero, so the plasmon can be many eV wide, and another zero could have counted. Its energy hasn't been tested against measurement.", "The remaining notes are on the crystal's structure and ground state.", "r²SCAN can give a metal moments that are too large, or that the real one lacks, and can choose the wrong order."], "structure": {"cell": {"a": 3.818, "b": 3.841, "c": 4.02}, "sites": [["Zr", "1a", 0, 0, 0], ["Ni", "1g", 0, 0.5, 0.5], ["Rh", "1f", 0.5, 0.5, 0], ["Pd", "1d", 0.5, 0, 0.5]], "relaxed_in": "r²SCAN", "starting_structure": "a calculated one from the Alexandria database"}, "values": {"unscreened_plasma_energy_of_free_electrons_eV": 4.27, "least_unscreened_plasma_energy_over_polarisations_eV": 4.01, "polarisation_of_plasmon_and_onset": "along c", "lowest_plasmon_eV": 9.24, "interband_onset_eV": null, "reflectance_percent": {"450 nm": 65, "550 nm": 61, "633 nm": 57, "650 nm": 56}, "permittivity_at_633_nm": {"ε1": 26, "ε2": 31}, "interband_ε2": {"0.5 eV": 18, "0.75 eV": 20, "1 eV": 21, "1.25 eV": 14, "1.5 eV": 16, "2 eV": 32, "3 eV": 27, "5 eV": 8.0}, "colour_CIELAB": {"L*": 82, "a*": -2, "b*": -3, "C*": 4}, "sunlight_absorbed_by_an_opaque_piece_percent": 44, "daylight_through_a_10_nm_film_percent": 9, "width_of_hyperbolic_range_eV": 0.0, "absorption_of_a_small_sphere_in_water_um2_per_um3": {"400 to 700 nm": 6.8, "700 to 1350 nm": 3.3}, "mean_interband_ε2_from_800_to_2500_nm": 18}, "ground_state": {"method": "r²SCAN", "program": "dft", "energy_above_hull_meV_per_atom": 27, "magnetic_order": "ferromagnetic"}, "notes_on_the_results": {"notes": ["The free electrons' plasma energy is 4.27 eV (4.0 along a, 4.3 along b and 4.5 along c). The plasmon is given for light polarised along c, where the crystal conducts best. That polarisation's ε₁ first rises through zero at 0.81 eV, but with an ε₂ of 24 that is too damped to count as a plasmon. The lowest zero that is sharp, or has little loss, is the plasmon at 9.24 eV.", "Up to 8 eV, the mean ε₂ of the transitions between bands has a local peak of 42 at 2.4 eV. For light polarised along c, the ε₂ of the transitions between bands is already over 1 at 0.3 eV, the lowest energy that is looked at, so no onset is given. A clear window, in which it stays under 1 just above the plasmon, is looked for only where the plasmon lies under 5 eV.", "At 633 nm, depending on the polarisation, it reflects 56% along a, 56% along b and 58% along c, a contrast of 3 points by the unrounded values.", "Between 0.5 and 5 eV, a small sphere of it in water absorbs with its most prominent peak at 1.12 eV, where its cross-section for each volume is 4.2 μm² per μm³ and ε is 6.2 + 22i for the polarisation that absorbs most. By 5 eV that cross-section has risen further, to 61. The sphere's plasmon needs ε₁ near −3.5 and a small ε₂.", "From 2.32 eV to 2.80 eV, ε₁ is negative for one polarisation and positive for another, and that is the widest of several such stretches. But to count as hyperbolic it has to be larger in size than ε₂ in both, and no such range is 0.05 eV wide. Within that stretch it comes nearest at 2.52 eV, where ε is 10 + 56i along a, 6.3 + 41i along b and −5.6 + 31i along c."]}, "run_times": {"this_property": ["r²SCAN single point with independent-particle optics (4 atoms, 3,456 k-points, 72 bands, k·p interpolation between the k-points, spin-polarised): 86 s on 16 vCPUs (AMD EPYC)."]}}